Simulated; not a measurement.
{"formula": "Ba2Cu2ZrS5", "space_group": "C2/m", "property": "band gap", "method": {"name": "HSE06, without phonons or spin–orbit coupling, but for the values that name the coupling", "program": "dft", "known_error": "In our tests on nine compounds of Cu with an early transition metal, HSE06 was usually too wide, by 0.3 eV on average, and in two such oxides of Ag it was within 0.25."}, "notes": ["Coordinates of k are in the reciprocal axes of the conventional cell."], "values": {"band_gap_eV": 0.96, "gap_type": "indirect", "valence_top_at": "Γ", "conduction_bottom_at": "zone-boundary point k = (1, 0, 0)", "least_direct_gap_eV": 1.18, "least_direct_gap_at": "zone-boundary point k = (1, 0, 0)", "band_gap_with_spin_orbit_eV": 0.96}, "structure": {"cell": {"a": 13.687, "b": 3.954, "c": 9.175, "beta": 116}, "sites": [["Ba", "4i", 0.1784, 0, 0.701], ["Cu", "4i", 0.4496, 0, 0.7099], ["Zr", "2a", 0, 0, 0], ["S", "2d", 0, 0.5, 0.5], ["S", "4i", 0.1423, 0, 0.2995], ["S", "4i", 0.3906, 0, 0.0547]], "relaxed_in": "r²SCAN", "starting_structure": "a calculated one, made by putting other elements into a structure from the Materials Project or the Crystallography Open Database and relaxing it with the learned potential PET-OMat"}, "ground_state": {"method": "r²SCAN", "program": "dft", "energy_above_hull_meV_per_atom": 0, "band_gap_eV": 0.33, "magnetic_order": "none"}, "notes_on_the_results": {"notes": ["Spin–orbit coupling doesn't change the gap in r²SCAN on this structure, and so is taken not to change HSE06's."]}, "run_times": {"this_property": ["HSE06 single point with band energies (10 atoms, 81 k-points, bands at 6 k-points): 38 s on 16 vCPUs (AMD EPYC).", "HSE06 single point (10 atoms, 81 k-points): 79 s on 16 vCPUs (AMD EPYC).", "r²SCAN+SOC single point with band energies (10 atoms, 81 k-points, with a search for the band edges over many further k-points): 15 s on 16 vCPUs (AMD EPYC).", "Together these used 35 vCPU-minutes.", "Of these, the runs added for a study of the band edges with spin–orbit coupling (methods run: r²SCAN+SOC) used 4.0 vCPU-minutes.", "A calculation may also rest on runs that weren't added for it."]}}